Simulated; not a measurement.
{"material": "Fm-3m Pd(100) on Fm-3m Co(100)", "family": "joints between two conductors", "design": {"substrate": "Co Fm-3m", "film": "Pd", "fit": 1}, "method": "One abrupt interface between two stoichiometric slabs in vacuum, at 0 K, with the film strained to the substrate. Indices are on the axes of each space group's standard setting. Each crystal was relaxed beforehand in r²SCAN+rVV10 in VASP. The learned potential PET-MAD ranked its faces and endings, and with D3 chose the arrangement, and but for magnetic metals and some other magnets set the film's thinning and inner displacements and each slab's far face, which DFT holds as they are. r²SCAN+rVV10 in our DFT code (PAW, 480 eV, dipole correction) relaxed up to 6 Å on each side of the interface, and the same atoms of each slab alone, for up to three pairs of endings. The values are those of the pair with the highest work of separation less the cost of its two cuts, which is the potential's less what the bare slabs gain in DFT.", "check_against_measurements": {"summary": "The works were compared with published values for 30 pairs. The 6 pairs of solid elements, whose values rest on estimated surface energies, were 0.27 J/m² off (root mean square), but the 24 of a metal on a carbide, nitride or boride, mostly measured as liquid drops and then raised by 28% (the median by which the solid metals' calculated surface energies exceed their liquids' measured surface tensions), were 1.3 J/m² too high on average, and their differences hardly beat predicting none (1.15 against 1.26 J/m²). The work functions of 41 faces, nearly all of elements, were 0.31 eV off, and 0.11 eV too low on average. Works between other compounds, and the distance, are unchecked. About a fifth of the library was added after this comparison: most of its magnets, ordered alloys and semimetals, every crystal of over 24 atoms, and those with Pr, Nd or a noble gas.", "properties": {"work of separation": {"bar": "missed, with an error in a change of 1.18 J/m², against a bar of 0.45 and 1.44 for predicting no change", "least_change_taken_as_resolved": "1.45 J/m²"}, "contact potential": {"bar": "missed, with an error in a change of 0.41 eV, against a bar of 0.30 and 0.82 for predicting no change", "least_change_taken_as_resolved": "0.45 eV"}}}, "warnings": ["Nothing tests how far the two crystals would react in time, or whether this interface could be grown. Other faces, endings or oxygen contents can give very different values."], "substrate": {"formula": "Co", "space_group": "Fm-3m", "lattice_lengths_A": [3.502, 3.502, 3.502], "face": "(100)", "cells_in_the_ending": 1, "outer_planes_before_relaxing": "Co, Co at 1.8 Å", "bare_work_function_eV": 4.47}, "film": {"formula": "Pd", "space_group": "Fm-3m", "lattice_lengths_A": [3.897, 3.897, 3.897], "face": "(100)", "cells_in_the_ending": 1, "outer_planes_before_relaxing": "Pd, Pd at 1.9 Å", "note": "The lattice lengths are the unstrained crystal's, and the bare levels the strained film's.", "bare_work_function_eV": 5.16}, "fit": "4 cells of Pd(100) on 5 of Co(100), with [01-1] along [01-3], in 30.7 Å² and 59 atoms; the film is strained by +0.5% and +0.5% in the plane and −0.7% along its normal", "values": {"work_of_separation_J_per_m2": 4.3, "shortest_distance_across_A": 2.46, "contact_potential_eV": 0.68}, "standard_errors": {}, "definitions": {"work_of_separation_J_per_m2": "The energy to part the interface into two relaxed slabs, with the film still strained.", "shortest_distance_across_A": "The shortest distance between an atom of the substrate and one of the film.", "contact_potential_eV": "The film's work function less the substrate's, on the bare faces that join."}, "search": ["the learned potential PET-MAD, with D3's dispersion, relaxed 32 placings, and has a work of separation of 4.29 J/m² for this one", "the potential has no spin, and was given Ni in place of Co", "in the search, ferromagnetic Co kept its bulk's structure throughout"], "other_endings": [], "bonding": "shortest distance across 2.46 Å (Pd–Co, the film's atom first); contacts within 1.17 times their covalent radii and 0.7 Å of both atoms' shortest: Pd–Co 52.2 per nm² at 2.46–2.91 Å", "structure": {"cell_A": [[2.476, 4.953, 0.0], [-4.953, 2.476, 0.0], [0.0, 0.0, 35.84]], "symbols": "Co Co Co Co Co Co Co Co Co Co Co Co Co Co Co Co Co Co Co Co Co Co Co Co Co Co Co Co Co Co Co Co Co Co Co Pd Pd Pd Pd Pd Pd Pd Pd Pd Pd Pd Pd Pd Pd Pd Pd Pd Pd Pd Pd Pd Pd Pd Pd", "substrate_atoms": 35, "positions_from_the_learned_potential_A": [[-2.48, 2.48, 6.82], [-1.24, 3.71, 8.57], [-2.48, 2.48, 10.33], [-1.24, 3.71, 12.08], [-2.48, 2.48, 13.83], [-1.24, 3.71, 15.58], [-2.48, 2.48, 17.33], [-2.48, 4.95, 6.82], [-1.24, 6.19, 8.57], [-2.48, 4.95, 10.33], [-1.24, 6.19, 12.08], [-2.48, 4.95, 13.83], [-1.24, 6.19, 15.58], [-2.48, 4.95, 17.33], [0.0, 0.0, 6.82], [-3.71, 3.71, 8.57], [0.0, 0.0, 10.33], [-3.71, 3.71, 12.08], [0.0, 0.0, 13.83], [-3.71, 3.71, 15.58], [0.0, 0.0, 17.33], [0.0, 2.48, 6.82], [1.24, 3.71, 8.57], [0.0, 2.48, 10.33], [1.24, 3.71, 12.08], [0.0, 2.48, 13.83], [1.24, 3.71, 15.58], [0.0, 2.48, 17.33], [0.0, 4.95, 6.82], [-1.24, 1.24, 8.57], [0.0, 4.95, 10.33], [-1.24, 1.24, 12.08], [0.0, 4.95, 13.83], [-1.24, 1.24, 15.58], [0.0, 4.95, 17.33], [0.0, 6.18, 29.02], [-1.86, 5.56, 27.11], [0.0, 6.18, 25.2], [-1.84, 5.56, 23.28], [0.0, 6.18, 21.44], [-1.4, 5.79, 19.3], [-1.24, 3.71, 29.02], [-3.09, 3.09, 27.11], [-1.24, 3.71, 25.2], [-3.09, 3.1, 23.28], [-1.24, 3.71, 21.21], [-3.31, 3.55, 19.3], [-2.47, 7.42, 29.02], [0.62, 4.33, 27.11], [-2.47, 7.42, 25.2], [0.62, 4.32, 23.28], [-2.47, 7.43, 21.29], [0.84, 3.87, 19.3], [-3.71, 4.95, 29.02], [-0.62, 1.85, 27.11], [-3.71, 4.95, 25.2], [-0.63, 1.85, 23.28], [-3.71, 4.95, 21.44], [-1.08, 1.63, 19.3]], "relaxed_positions_A": [[-2.48, 2.48, 6.82], [-1.24, 3.71, 8.57], [-2.48, 2.48, 10.33], [-1.24, 3.71, 12.08], [-2.47, 2.47, 13.83], [-1.24, 3.72, 15.59], [-2.48, 2.43, 17.25], [-2.48, 4.95, 6.82], [-1.24, 6.19, 8.57], [-2.48, 4.95, 10.33], [-1.24, 6.19, 12.08], [-2.48, 4.95, 13.83], [-1.26, 6.21, 15.57], [-2.52, 4.96, 17.25], [0.0, 0.0, 6.82], [-3.71, 3.71, 8.57], [0.0, 0.0, 10.33], [-3.71, 3.71, 12.08], [-0.0, 0.0, 13.81], [-3.73, 3.7, 15.57], [-0.0, 0.0, 17.44], [0.0, 2.48, 6.82], [1.24, 3.71, 8.57], [0.0, 2.48, 10.33], [1.24, 3.71, 12.08], [0.0, 2.48, 13.83], [1.25, 3.73, 15.57], [0.04, 2.47, 17.25], [0.0, 4.95, 6.82], [-1.24, 1.24, 8.57], [0.0, 4.95, 10.33], [-1.24, 1.24, 12.08], [-0.01, 4.96, 13.83], [-1.22, 1.22, 15.57], [0.0, 5.0, 17.25], [0.0, 6.19, 29.06], [-1.86, 5.57, 27.16], [0.0, 6.19, 25.24], [-1.86, 5.56, 23.31], [0.0, 6.19, 21.46], [-1.37, 5.79, 19.26], [-1.24, 3.71, 29.06], [-3.09, 3.09, 27.16], [-1.24, 3.71, 25.24], [-3.09, 3.09, 23.31], [-1.24, 3.71, 21.21], [-3.32, 3.58, 19.26], [-2.47, 7.43, 29.06], [0.62, 4.33, 27.16], [-2.48, 7.43, 25.24], [0.61, 4.33, 23.31], [-2.48, 7.43, 21.29], [0.84, 3.85, 19.26], [-3.71, 4.95, 29.06], [-0.62, 1.86, 27.16], [-3.71, 4.95, 25.24], [-0.62, 1.86, 23.31], [-3.71, 4.95, 21.46], [-1.1, 1.64, 19.26]], "largest_force_eV_per_A": 0.044}, "run_times": ["structure search with the learned potential PET-MAD and D3 (59 atoms): 108 s on 16 vCPUs (AMD EPYC).", "r²SCAN+rVV10 relaxation of a slab in our DFT code, 3 runs (24 to 59 atoms): 50 to 984 s each on 16 vCPUs (AMD EPYC, Intel Xeon).", "r²SCAN+rVV10 single point of a slab in our DFT code, 3 runs (24 to 59 atoms): 55 to 408 s each on 16 vCPUs (AMD EPYC, Intel Xeon)."]}